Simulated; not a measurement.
{"formula": "Ac2Zr2O7", "space_group": "Fd-3m", "property": "lattice thermal conductivity", "of": {"temperature_K": 600}, "method": {"name": "the phonons' Boltzmann equation with three-phonon, four-phonon and isotope scattering, and wave-like tunnelling between branches, on forces from r²SCAN", "program": "The DFT code, phono3py 4.13 and FourPhonon 1.3, with our own scripts for the force constants", "known_error": "In our test of r²SCAN near 300 K on 7 crystals with such strongly damped phonons, it was typically a factor of 1.4 from the measured value, and mostly too low."}, "notes": ["The crystal is taken as perfectly ordered, and any mixing of its elements on one kind of site, as in a solid solution, would usually lower the conductivity, and greatly if their masses differ widely.", "The conductivity is a mean over directions, for the perfect lattice as it is at 0 K, whether or not that survives to this temperature.", "The force constants were fitted to the forces in 32 randomly displaced supercells, with Born charges found by perturbation theory with r²SCAN.", "The strongest bonds set the cubic forces' share, which says little of a loosely held atom.", "The carriers' medians are weighted by the heat that each mode carries, and that of the free path needn't be the product of the other two. These medians follow whichever modes still carry the heat, so more scattering can raise them.", "Branches are counted from the lowest at each wavevector.", "The phonons' mesh has 343 wavevectors, and a listed mode's share of the heat is that of all its equivalent wavevectors together. The modes nearest Γ also stand for the longer waves that the mesh misses, so their shares, and those of the lowest frequencies, depend on the mesh. The four-phonon rates are sampled at random, so the lifetime and share of a mode that is scattered mostly that way can be far off.", "Tunnelling between branches is in the conductivity, and is left out of the shares of the heat and of the medians.", "Ac is taken as one isotope, and the defects that radioactive decay leaves in a real crystal, which lower its conductivity, are left out.", "Wavevectors q are in the reciprocal axes of the conventional cell.", "The vibrations are calculated without spin–orbit coupling, which can shift them with such heavy atoms.", "The remaining notes are on the crystal's structure and ground state.", "The gap in r²SCAN is typically 20 to 30% too narrow, by our tests.", "With spin–orbit coupling a gap in r²SCAN is usually too narrow, so it needn't be nearer the real one than the gap without."], "caution": "Some of these results are doubtful; see the notes after them.", "values": {"conductivity_W_per_m_K": 1.7, "isotopically_pure_conductivity_W_per_m_K": 1.7, "conductivity_in_100_nm_grains_W_per_m_K": 1.5, "frequency_below_which_heat_is_carried_in_100_nm_grains_cm-1": {"50%": 75, "90%": 292}, "percent_of_heat_by_the_lowest_three_branches_in_100_nm_grains": 39, "lattice_thermal_diffusivity_mm2_per_s": 0.66, "isochoric_heat_capacity_MJ_per_m3_K": 2.58, "heat_carriers": {"median_free_path_nm": 8.2, "median_speed_km_per_s": 2.4, "median_lifetime_ps": 2.7, "percent_of_heat_capacity_that_carries_half_the_heat": 0.71}, "frequency_below_which_heat_is_carried_cm-1": {"50%": 58, "90%": 263}, "percent_of_heat_by_frequency_cm-1": {"0 to 50": 47, "50 to 100": 19, "100 to 150": 11, "150 to 200": 9, "200 to 250": 3, "250 to 300": 3, "300 to 350": 3, "over 350": 5}, "percent_of_heat_by_branch": {"1": 24, "2": 20, "3": 5, "4": 3, "5": 1, "6": 5, "7 to 66": 42}, "modes_that_carry_the_most_heat": [{"branch": 1, "at": "q = (1/7, 1/7, 1/7)", "equivalent_wavevectors": 8, "frequency_cm-1": 24, "speed_km_per_s": 2.9, "lifetime_ps": 26, "percent_of_heat": 11.2}, {"branch": 2, "at": "q = (1/7, 1/7, 1/7)", "equivalent_wavevectors": 8, "frequency_cm-1": 24, "speed_km_per_s": 2.9, "lifetime_ps": 26, "percent_of_heat": 11.2}, {"branch": 1, "at": "q = (2/7, 2/7, 0)", "equivalent_wavevectors": 12, "frequency_cm-1": 35, "speed_km_per_s": 2.3, "lifetime_ps": 18, "percent_of_heat": 5.5}, {"branch": 6, "at": "q = (2/7, 2/7, 0)", "equivalent_wavevectors": 12, "frequency_cm-1": 68, "speed_km_per_s": 4.4, "lifetime_ps": 3.8, "percent_of_heat": 4.2}, {"branch": 7, "at": "q = (3/7, 1/7, 1/7)", "equivalent_wavevectors": 24, "frequency_cm-1": 76, "speed_km_per_s": 3.7, "lifetime_ps": 2.8, "percent_of_heat": 4.1}, {"branch": 1, "at": "q = (2/7, 0, 0)", "equivalent_wavevectors": 6, "frequency_cm-1": 29, "speed_km_per_s": 3.0, "lifetime_ps": 8.9, "percent_of_heat": 2.9}, {"branch": 2, "at": "q = (2/7, 0, 0)", "equivalent_wavevectors": 6, "frequency_cm-1": 29, "speed_km_per_s": 3.0, "lifetime_ps": 8.9, "percent_of_heat": 2.9}, {"branch": 2, "at": "q = (2/7, 2/7, 0)", "equivalent_wavevectors": 12, "frequency_cm-1": 40, "speed_km_per_s": 2.8, "lifetime_ps": 6.3, "percent_of_heat": 2.9}], "heat_capacity_weighted_anharmonic_linewidth_percent_of_frequency": 7.4, "cubic_forces_at_classical_thermal_displacements_percent_of_harmonic": 19, "four_phonon_percent_of_heat_carrying_phonons_scattering": 17, "tunnelling_percent_of_conductivity": 39}, "structure": {"origin_choice": 2, "cell": {"a": 11.01}, "sites": [["Ac", "16c", 0, 0, 0], ["Zr", "16d", 0.5, 0.5, 0.5], ["O", "8a", 0.125, 0.125, 0.125], ["O", "48f", 0.4228, 0.125, 0.125]], "relaxed_in": "r²SCAN", "starting_structure": "a calculated one from the Alexandria database"}, "ground_state": {"method": "r²SCAN", "program": "dft", "energy_above_hull_meV_per_atom": 0, "magnetic_order": "none"}, "notes_on_the_results": {"notes": ["The conductivity would be 21% higher without four-phonon scattering, and unchanged in the relaxation-time approximation.", "Our own correction for the longest sound waves, which phono3py's mesh samples poorly, gives 10% of the conductivity.", "The grains' walls are taken to scatter every phonon. The conductivity in grains includes 0.67 W/(m K) of tunnelling, which was calculated again with the walls' scattering added to the modes' widths.", "Tunnelling isn't calculated again for the mean values without four-phonon scattering and with one isotope of each element, but is held at 0.67 W/(m K).", "By the fitted force constants, the lowest optical mode at Γ is 45 cm⁻¹, with 99% of its kinetic energy on Ac; and the lowest mode of the waves that double the cell, at L, is 47 cm⁻¹, moving the atoms mostly across the wavevector, with 100% of its kinetic energy on Ac. A mode can be low because its atoms are heavy, so these shares needn't show which atom is held most loosely.", "At 600 K its phonons are strongly damped. Heat then also shifts their frequencies, which is left out, and can change the value by a third or more.", "A separate calculation of its harmonic spectrum, by frozen waves, found no imaginary mode at its own wavevectors."]}, "run_times": {"this_property": ["Drawing of randomly displaced supercells: 1 s on 4 vCPUs (Intel Xeon).", "r²SCAN single point, 30 runs: from 11 s (66 atoms, 4 k-points) to 3.3 min (110 atoms, 2×2×2 k-mesh) on 16 vCPUs, summing to 26 min.", "r²SCAN single point, 6 runs (88 atoms, 2 k-points): 2.2 to 2.4 min each on 4 vCPUs (Intel Xeon), summing to 14 min.", "r²SCAN DFPT permittivity and Born charges with their ground state (22 atoms, 3×3×3 k-mesh, 4×4×4 k-mesh for the field's response in a reduced basis): 60 s on 16 vCPUs (AMD EPYC).", "phono3py and FourPhonon, phonon Boltzmann transport with three-phonon scattering and randomly sampled four-phonon processes, after a fit of force constants to given forces (22 atoms, 343 three-phonon q-points): 41 s on 16 vCPUs (AMD EPYC).", "Together these used 8.3 vCPU-hours."]}}